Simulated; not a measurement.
{"formula": "CuInO2", "space_group": "R-3m", "property": "point defect", "of": {"defect": "O vacancy"}, "method": {"name": "r²SCAN supercell at one k-point, searched from several starting structures in PBEsol, corrected for its size, and set against HSE06's band edges", "program": "VASP 6.6.1, with our DFT code for the band edges and the permittivity, and pydefect 0.10.1 for the correction", "known_error": "Seven anion vacancies' levels were 0.6 eV from measured ones on average; formation energies were 0.5 eV off for Schottky and Frenkel pairs, nearly all in halides, and a like calculation of neutral oxygen vacancies was 0.8 eV off."}, "notes": ["Charges from +2 to 0 were calculated, in a supercell of 64 atoms whose images lie 9.6 Å apart. There, at one mean-value k-point, away from Γ, VASP relaxed six defect structures with PBEsol, and then, with r²SCAN, the best at each charge that the defect held. A relaxation stops, often at its first step in the second functional, once it is predicted to gain under 4 meV more in the first or 8 meV in the second, and that gain is counted. One that runs out of steps may have up to 50 meV left. The size correction (after Kumagai and Oba) uses a static permittivity of 6.7 to 9.0 by axis.", "O₂ is taken as no richer than at 1000 K and 1 bar, and all else is at 0 K.", "The remaining notes are on the crystal's structure and ground state.", "r²SCAN binds monovalent Cu in oxides too weakly against divalent Cu and the metal, by about 0.1 eV for each Cu atom in our test against measurement. So it makes Cu₂O unstable against CuO and Cu, though the real one is stable.", "r²SCAN puts Cu's and Ag's filled d levels too high, so such a compound's gap is typically 0.8 to 1.5 eV too narrow, and can close."], "caution": "Some of these results are doubtful; see the notes after them.", "values": {"host_band_gap_eV": 1.69, "stable_charges": [0], "further_charges_may_be_stable": true, "transition_levels": [], "formation_energy_with_fermi_level_at_valence_band_top_eV": {"0": 2.62}, "formation_energy_with_fermi_level_in_mid_gap_eV": 2.62, "growth_for_these_energies": {"favours_the_defect": "most", "chemical_potentials_from_elements_at_0_K_eV": {"O": -1.54}, "in_equilibrium_with": ["the phases into which the crystal would decompose, in its place", "elemental Cu", "solid In₂O₃ from the Materials Project"]}}, "structure": {"cell": {"a": 3.307, "c": 17.318}, "sites": [["Cu", "3a", 0, 0, 0], ["In", "3b", 0, 0, 0.5], ["O", "6c", 0, 0, 0.1056]], "relaxed_in": "r²SCAN", "starting_structure": "a measured one from the Crystallography Open Database"}, "ground_state": {"method": "r²SCAN", "program": "our DFT code", "energy_above_hull_meV_per_atom": 21, "magnetic_order": "none"}, "notes_on_the_results": {"notes": ["Aligned by the mean electrostatic potential, HSE06's valence-band top lies 0.78 eV below r²SCAN's, and its conduction-band bottom 0.20 eV above r²SCAN's, whose gap is 0.70 eV with the supercell's settings. Unless it is said below, a deep level stays put while those edges move, so its depth changes by that edge's shift.", "The defect is neutral at every Fermi level, with no level in the gap.", "At a charge of 0, its nearest Cu (at first 1.83 Å away) moves about 0.4 Å inwards, and its 3 nearest In (at first 2.18 Å away) move about 0.1 Å inwards.", "These energies put the crystal 21 meV per atom above its competing phases of other formulas, which is within the functional's error, so it is taken as level with them, which narrows the chemical potentials' range or fixes them.", "No run was made at a negative charge, since the search stops where PBEsol shows no level of the defect's own for more electrons, so such a state isn't ruled out."]}, "run_times": {"this_property": ["Our DFT code, r²SCAN single point (4 atoms, 196 k-points): 5 s on 4 vCPUs (AMD EPYC).", "Our DFT code, HSE06 single point with band energies (4 atoms, 256 k-points, bands at 2 k-points): 20 s on 16 vCPUs (AMD EPYC).", "Our DFT code, r²SCAN single point with band energies (4 atoms, 432 k-points, bands at 4 k-points): 5 s on 4 vCPUs (AMD EPYC).", "Our DFT code, r²SCAN DFPT Γ-point phonons, permittivity and Born charges with their ground state (4 atoms, 500 k-points, further k-points of its own for the field's response): 23 s on 16 vCPUs (AMD EPYC).", "pydefect, finite-size charge corrections, 3 runs: 2 to 3 s each on 4 vCPUs (AMD EPYC), summing to 8 s.", "Its runs, timed or not, include those on the perfect crystal, and any on an element, but not those behind its hull of competing phases."]}}